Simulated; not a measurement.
{"formula": "BaAg2O2", "space_group": "I4_1/amd", "property": "point defect", "of": {"defect": "Eu on Ag's site"}, "method": {"name": "HSE06 supercell at one k-point, with the atoms held where r²SCAN left them after a search in PBEsol, and corrected for its size", "program": "VASP 6.6.1, with our DFT code for the band gap and the permittivities, and pydefect 0.10.1 for the correction", "known_error": "Levels of a 4f shell weren't checked against measurement, but in r²SCAN Eu's lay 1.1 and 2.9 eV nearer the valence band, in two crystals, than an empirical model of spectra puts them."}, "notes": ["Charges from +4 to 0 were calculated, in a supercell of 50 atoms whose images lie 10.7 Å apart. There, at one mean-value k-point, away from Γ, VASP relaxed 19 defect structures with PBEsol, and then, with r²SCAN, the best at each charge that the defect held. A relaxation stops, often at its first step in the second functional, once it is predicted to gain under 4 meV more in the first or 8 meV in the second, and that gain is counted. One that runs out of steps may have up to 50 meV left. The size correction (after Kumagai and Oba) uses a static permittivity of 10.4 to 19.9 by axis.", "Each charge's spin was set by Hund's rule. Only the nearest neighbours are listed, so longer bonds may be left out.", "The remaining notes are on the crystal's structure and ground state.", "r²SCAN puts Cu's and Ag's filled d levels too high, so such a compound's gap is typically 0.8 to 1.5 eV too narrow, and can close."], "caution": "Some of these results are doubtful; see the notes after them.", "structure": {"origin_choice": 2, "cell": {"a": 5.856, "c": 10.813}, "sites": [["Ag", "8c", 0, 0, 0], ["Ba", "4b", 0, 0.25, 0.375], ["O", "8e", 0, 0.25, 0.1363]], "relaxed_in": "r²SCAN", "starting_structure": "a calculated one from the Materials Project"}, "values": {"host_band_gap_eV": 3.06, "stable_charges": [2, 1, 0], "further_charges_may_be_stable": true, "transition_levels": [{"charges": "+2/+1", "above_valence_band_eV": 1.46, "below_conduction_band_eV": 1.6}, {"charges": "+1/0", "above_valence_band_eV": 3.0, "below_conduction_band_eV": 0.06}]}, "ground_state": {"method": "r²SCAN", "program": "our DFT code", "energy_above_hull_meV_per_atom": 17, "magnetic_order": "none"}, "notes_on_the_results": {"notes": ["VASP then ran HSE06 on three of the defect's structures and on the perfect cell, with the atoms held. Those are the states that were stable in r²SCAN or might become so, with any other spin that lay lowest in PBEsol but that neither of the two could hold, and the hybrid hasn't tested any other charge. The valence-band top is the perfect cell's highest level, moved by r²SCAN's step from its k-point to the true top, and the gap of 3.1 eV is HSE06's by our DFT code.", "As the Fermi level rises through the gap, the defect's charge goes from +2 to +1, then 0. (+2/+1) lies 1.46 eV above the valence-band top and 1.60 eV below the conduction-band bottom. (+1/0) lies 3.00 eV above the valence-band top and 0.06 eV below the conduction-band bottom. No negative state was found to be stable in the gap.", "Counting from the valence-band top, the study from r²SCAN's energies, in the same gap, has (+2/+1) at 1.38 eV; (+1/0) at 2.91 eV.", "At a charge of +2, with six unpaired electrons and 98% of the atoms' spin on one Eu, it has 4 O at 2.15 to 2.40 Å, where Ag had 2 O at 2.08 Å, and lies 0.7 Å off the site. At a charge of +1, with seven unpaired electrons and 98% of the atoms' spin on one Eu, it has 4 O at 2.27 to 2.46 Å, where Ag had 2 O at 2.08 Å, and lies 0.8 Å off the site. At a charge of 0, with eight unpaired electrons and 89% of the atoms' spin on one Eu, it has 4 O at 2.27 to 2.46 Å, where Ag had 2 O at 2.08 Å, and lies 0.7 Å off the site, and one O atom has moved 0.7 Å towards the defect's site.", "Where Eu has a partly filled d or f shell, its levels are less sure, since its structures and spins come from semilocal functionals, and a hybrid too can misplace such a shell. Spin–orbit coupling is left out, though it is strong in the f shell of Eu. No run was made at a negative charge, since the search stops where PBEsol shows no level of the defect's own for more electrons, so such a state isn't ruled out.", "HSE06 often makes so wide a gap too narrow, by a few tenths of an eV or, in the widest, by over 2 eV, so levels may lie further from one edge or both than is given, and one just inside the true gap may be missed."]}, "run_times": {"this_property": ["Our DFT code, r²SCAN single point (10 atoms, 75 k-points): 5 s on 4 vCPUs (Intel Xeon Platinum 8488C).", "Our DFT code, HSE06 single point (10 atoms, 75 k-points): 20 s on 16 vCPUs (AMD EPYC).", "Our DFT code, r²SCAN single point with band energies (10 atoms, 5×5×5 k-mesh, bands at 4 k-points): 8 s on 4 vCPUs (AMD EPYC).", "Our DFT code, r²SCAN DFPT Γ-point phonons, permittivity and Born charges with their ground state (10 atoms, 75 k-points, further k-points of its own for the field's response): 18 s on 16 vCPUs (AMD EPYC).", "pydefect, finite-size charge corrections, 22 runs: 2 to 3 s each on 4 vCPUs, summing to 46 s.", "Its runs, timed or not, include those on the perfect crystal, and the semilocal search for the defect's structures."]}}